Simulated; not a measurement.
{"formula": "Tl3Co(NO2)6", "space_group": "Fm-3", "property": "lattice thermal conductivity", "of": {"temperature_K": 300}, "method": {"name": "the phonons' Boltzmann equation with three-phonon, four-phonon and isotope scattering, and wave-like tunnelling between branches, on forces from r²SCAN+U", "program": "The DFT code, phono3py 4.13 and FourPhonon 1.3, with our own scripts for the force constants", "known_error": "In our tests near 300 K, some in PBEsol, crystals that were too anharmonic for this method or had imaginary modes came out at 0.3 to 4 times the measured value."}, "notes": ["The crystal is taken as perfectly ordered, and any mixing of its elements on one kind of site, as in a solid solution, would usually lower the conductivity, and greatly if their masses differ widely.", "An element's sites are numbered in the order in which the structure lists them.", "Wavevectors q are in the reciprocal axes of the conventional cell.", "The vibrations are calculated without spin–orbit coupling, which can shift them with such heavy atoms.", "The remaining notes are on the crystal's structure and ground state.", "In a compound of low-spin Fe, Co or Ni without moments, the gap in r²SCAN+U can be too wide as well as too narrow.", "With spin–orbit coupling a gap in r²SCAN+U is usually too narrow, so it needn't be nearer the real one than the gap without."], "caution": "Some of these results are doubtful; see the notes after them.", "values": {"conductivity_W_per_m_K": null}, "structure": {"cell": {"a": 10.713}, "sites": [["Tl", "4a", 0, 0, 0], ["Tl", "8c", 0.25, 0.25, 0.25], ["Co", "4b", 0.5, 0.5, 0.5], ["N", "24e", 0.3184, 0, 0], ["O", "48h", 0, 0.0999, 0.2607]], "relaxed_in": "r²SCAN+U (U = 2.3 eV on Co)", "starting_structure": "a calculated one from the Materials Cloud three-dimensional crystals database, as copied in the data set Massive Atomic Diversity"}, "ground_state": {"method": "r²SCAN+U", "program": "dft", "energy_above_hull_meV_per_atom": 97, "magnetic_order": "none"}, "notes_on_the_results": {"notes": ["The conductivity isn't settled, since at 300 K the calculated widths of its phonons are on average 45.6% of their frequencies, counting none as over 100%, and we trust this perturbation theory only up to 8%. Without four-phonon scattering, whose calculated rates are unsure once they are so high, the mean width would be 9.3%. The fitted force constants give no imaginary phonon.", "The solution itself came to 0.66 W/(m K), as a mean over directions. That and the figures below may be far off, and count as no values. In our tests, crystals that were too anharmonic mostly came out at 0.4 to 0.9 times their measured conductivities, but CuI at 4 times. The force constants were fitted to the forces in 48 randomly displaced supercells, with Born charges found by perturbation theory with r²SCAN+U.", "The heat capacity is 2.03 MJ/(m³ K). In displacements as large as classical thermal motion's, the cubic forces are 14% of the harmonic ones. The strongest bonds set that figure, which says little of a loosely held atom. Over all the modes, most of which carry little heat, the phonons' widths are on average 45.6% of their frequencies, and would be 9.3% without four-phonon scattering. Four-phonon collisions make 60% of the scattering of those that carry the heat.", "Half of the heat is carried by phonons below 47 cm⁻¹, and nine tenths below 267, in a spectrum that reaches 1427 and whose widest gap runs from 842 to 1329. Half is carried by free paths of over 0.41 nm, in modes that hold 4.1% of the heat capacity. Half is carried by phonons that are faster than 1.1 km/s, and half by those that live longer than 0.36 ps. These medians follow whichever modes still carry the heat, so more scattering can raise them.", "By frequency, in steps of 50 cm⁻¹ from zero, the shares of the heat are 56, 23, 2, 3, 0 and 14%, with 2% above 300. By branch, counted from the lowest at each wavevector, the first 6 carry 4, 10, 4, 1, 2 and 13%, and the other 60 together 66%.", "These are the 8 modes with the largest shares of the heat on this mesh of 343 wavevectors, each with its number of equivalent wavevectors, its frequency, speed and lifetime, and their joint share: branch 2 at q = (2/7, 0, 0), ×6, 9 cm⁻¹, 1.1 km/s, 7.0 ps, 7.8%; branch 6 at q = (2/7, 0, 0), ×6, 27 cm⁻¹, 2.4 km/s, 1.3 ps, 6.7%; branch 9 at q = (3/7, 3/7, 1/7), ×24, 53 cm⁻¹, 1.4 km/s, 0.54 ps, 2.6%; branch 9 at q = (6/7, 2/7, 2/7), ×24, 53 cm⁻¹, 1.7 km/s, 0.34 ps, 2.3%; branch 3 at q = (1/7, 1/7, 1/7), ×8, 20 cm⁻¹, 2.4 km/s, 0.30 ps, 2.2%; branch 9 at q = (5/7, 3/7, 1/7), ×24, 54 cm⁻¹, 1.8 km/s, 0.30 ps, 2.1%; branch 1 at q = (3/7, 1/7, 1/7), ×24, 17 cm⁻¹, 1.1 km/s, 0.59 ps, 1.8%; branch 6 at q = (1, 1/7, 1/7), ×12, 36 cm⁻¹, 1.4 km/s, 0.73 ps, 1.6%. The modes nearest Γ also stand for the longer waves that the mesh misses, so their shares, and those of the lowest frequencies, depend on the mesh. The four-phonon rates are sampled at random, so the lifetime and share of a mode that is scattered mostly that way can be far off.", "It would be 30% higher without four-phonon scattering, the same with one isotope of each element, and 1% higher by relaxation times. Tunnelling between modes gives 93% of it, or 0.61 W/(m K), which is left out of the shares of the heat above. In grains of 100 nm, whose walls scatter every phonon, it is 0.65 W/(m K), or 98% as much. That includes 0.61 W/(m K) of tunnelling, which was calculated again with the walls' scattering added to the modes' widths. Of the heat in those grains, tunnelling aside, half is carried below 47 cm⁻¹ and nine tenths below 267, and the lowest three branches carry 18%. Tunnelling isn't calculated again for the mean values without four-phonon scattering and with one isotope of each element, but is held at 0.61 W/(m K).", "By the fitted force constants, the lowest optical mode at Γ is 25 cm⁻¹, with 100% of its kinetic energy on Tl (100% on Tl2); and the lowest mode of the waves that double the cell, at X, is 14 cm⁻¹, moving the atoms mostly across the wavevector, with 97% of its kinetic energy on Tl (97% on Tl2). Under 40 cm⁻¹ the fit can be off by tens of cm⁻¹, and can hide a weak instability. A mode can be low because its atoms are heavy, so these shares needn't show which atom is held most loosely.", "At 300 K its phonons are strongly damped. Heat then also shifts their frequencies, which is left out, and can change the value by a third or more. The widths and the four-phonon share may be too high, and the conductivity too low, since the crystal has stiff bonds, with phonons up to 1427 cm⁻¹, and where such bonds swing, as in a molecular ion, this method can overstate four-phonon scattering.", "A separate calculation of its harmonic spectrum, by frozen waves, found no imaginary mode at its own wavevectors."]}, "run_times": {"this_property": ["Drawing of randomly displaced supercells: 2 s on 4 vCPUs (AMD EPYC).", "r²SCAN+U single point, 52 runs: from 10 s (66 atoms, 9 k-points) to 40 s (110 atoms, 12 k-points) on 16 vCPUs, summing to 19 min.", "r²SCAN+U DFPT permittivity and Born charges with their ground state (22 atoms, 4×4×4 k-mesh, further k-points of its own for the field's response): 39 s on 16 vCPUs (AMD EPYC).", "phono3py and FourPhonon, phonon Boltzmann transport with three-phonon scattering and randomly sampled four-phonon processes, after a fit of force constants to given forces (22 atoms, 343 three-phonon q-points): 1.8 min on 16 vCPUs (AMD EPYC).", "Together these used 5.6 vCPU-hours."]}}